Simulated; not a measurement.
{"formula": "Li2MgHfS4", "space_group": "I-4m2", "property": "Bader charges", "method": {"name": "r²SCAN, with Bader's analysis of the density", "program": "our DFT code", "known_error": "In our tests on over 100 crystals, our DFT code's and VASP's mean charges of an element differed by 0.01 e in the median, and by about 0.3 e at most, in perchlorates, where our DFT code's match a calculation with all the electrons."}, "notes": ["Sites are numbered by element in the order of the structure's list, and are given only where an element's atoms differ by 0.05 e or more.", "A Bader charge is not an oxidation state: in a salt it's usually smaller, and in an alloy it also counts how the atoms share the space.", "Our own script averages the atoms' charges, and gives any maximum of the density on a bond between two like atoms of a non-metal or metalloid to those atoms.", "The values leave out spin–orbit coupling.", "The remaining notes are on the crystal's structure and ground state.", "The gap in r²SCAN is typically 20 to 30% too narrow, by our tests."], "structure": {"cell": {"a": 5.141, "c": 10.625}, "sites": [["Li", "2a", 0, 0, 0], ["Li", "2c", 0, 0.5, 0.25], ["Mg", "2b", 0, 0, 0.5], ["Hf", "2d", 0, 0.5, 0.75], ["S", "4e", 0, 0, 0.2557], ["S", "4f", 0, 0.5, 0.5145]], "relaxed_in": "r²SCAN", "starting_structure": "a calculated one, made by putting other elements into a structure from the Materials Project or the Crystallography Open Database and relaxing it with the learned potential PET-OMat"}, "values": {"mean_charges_e": {"Li": 0.9, "Mg": 1.71, "Hf": 2.3, "S": -1.45}, "charges_of_unlike_sites_e": {"S1": -1.42, "S2": -1.48}, "mean_basin_volumes_Å3": {"Li": 3.6, "Mg": 5.5, "Hf": 12.2, "S": 28.9}}, "ground_state": {"method": "r²SCAN", "program": "our DFT code", "energy_above_hull_meV_per_atom": 51, "magnetic_order": "none"}, "run_times": {"this_property": ["Our DFT code, r²SCAN single point with Bader charges (8 atoms, 256 k-points): 18 s on 4 vCPUs (Intel Xeon)."]}}